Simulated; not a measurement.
{"material": "amorphous SiO₂/largely crystalline HfO₂ with an oxide layer of 75% Ag and 25% Mg", "family": "dipole layers between amorphous silica and largely crystalline hafnia", "design": {"dopant": "Mg", "codopant": "Ag", "share": 75}, "added_cations_1e14_per_cm2": {"Ag": 5.44, "Mg": 1.81}, "method": "Learned potentials made this structure. NEP89 quenched the two films, and PET-MAD relaxed them, and then, with every mass set to 25 u, melted the middle of the stack at 5000 K, held it at 3200 K for 4.5 ps, cooled it to 1400 K in 9 ps and then to 100 K, and relaxed it. r²SCAN at 500 eV (PAW, Γ point, dipole correction) then relaxed it for up to 12 steps, towards 0.12 eV/Å. Atoms tagged 0 stayed where the potentials put them, and those tagged 2 moved as one body. The undoped stacks' and crystalline oxides' values were calculated beforehand in the DFT code, with the same PAW files. A threshold shift is the vacuum step of a blank, which is the same stack with a layer of HfO₂, less this stack's.", "check_against_measurements": "This method missed its check: for six elements, differences between mean shifts were 0.32 V off, where 0.25 was allowed and predicting no change gives 0.44. That supports a large change's direction, and not its size. The other quantities are unchecked. No measured shift was compared for Ag.", "limits": "There is no silicon channel, gate metal or fixed charge, and the layer was put at the interface by hand. The potentials have no explicit long-range electrostatics. PET-MAD's energies favour large dipoles more than r²SCAN's do, so it probably exaggerates differences between layers. The slab's free faces can set its gap. The melt's height is fixed by an assumed volume for each oxide, which the added thickness mostly repeats.", "note": "This is one small glass. Its step scatters from glass to glass by 0.6 to 1.2 V, depending on the layer, so only the mean of many is a prediction. A state's shares are as the DFT code divides it among the atoms, and another division would give other shares.", "zero_of_the_shifts": "The blank only adds HfO₂ to HfO₂, which should shift nothing, yet its vacuum step lies 0.26 ± 0.05 V from that of the stack with no layer, for an unknown cause. So the zero of these shifts is unsure by about that much, and those from the blank were mostly more negative than the measured ones.", "threshold_shift_of_all_cells_V": {"mean": -0.831, "standard_error": 0.078, "cells": 123, "mean_from_the_stack_with_no_layer": -0.569}, "r2SCAN": {"vacuum_step_hafnia_less_silica_eV": -1.07, "slab_gap_eV": 1.761, "highest_filled_state_shares": {"O": 0.48, "Si": 0.01, "Hf": 0.02, "Ag": 0.49, "Mg": 0.0}, "lowest_empty_state_shares": {"O": 0.31, "Si": 0.01, "Hf": 0.04, "Ag": 0.64, "Mg": 0.0}, "threshold_shift_V": -0.59, "largest_force_left_eV_per_angstrom": 0.109, "dopants": {"Ag": {"effective_coordination_number": 3.1, "oxygen_bond_angstrom": 2.34, "share_of_its_oxygens_on_Si": 0.47, "share_of_its_oxygens_on_Hf": 0.68}, "Mg": {"effective_coordination_number": 3.32, "oxygen_bond_angstrom": 1.968, "share_of_its_oxygens_on_Si": 0.71, "share_of_its_oxygens_on_Hf": 0.29}}, "Si_O_Si_bridges": 43, "oxygens_on_one_Si": 10, "O_O_bonds": 0}, "structure_from_the_learned_potentials": {"cell_angstrom": [10.5, 10.5, 28.0], "elements": "O O O O O O Si O O O O Si O Si O O O O O O Si Si O O O Si O O Si Si O O Si O O O Si Si O O O Si O Si O Si O O O O O Si Si Si O O Si Si O Si O Si O Si O O O Si O O O Si O Hf Hf O O Hf O Hf Hf O O Hf O O Hf O O O O O Hf Hf Hf O O O O O O Hf O Hf O O O Hf O Hf O Hf Hf Hf O O Hf O O O O O O Hf O O O O O O O O Hf O O O Hf Hf O O Hf Hf O O O O Ag Mg Ag Ag Ag O Ag Mg O Ag O", "tags": "0111001010010010101010111001010000101100101101000110011100100100110111011222112211222222211111112221222212221112211111212111122211211221212221111111111111111", "positions_angstrom": [[5.513, 0.102, 5.371], [9.631, 0.479, 9.478], [10.274, 6.592, 12.088], [6.376, 6.676, 9.933], [1.048, 9.253, 6.134], [4.401, 6.578, 8.259], [4.351, 3.426, 9.52], [0.268, 1.223, 5.33], [6.594, 1.207, 12.349], [9.171, 1.807, 7.316], [7.974, 6.078, 5.202], [6.723, 1.52, 13.976], [6.774, 4.021, 6.18], [9.333, 6.546, 7.943], [9.557, 1.279, 11.914], [2.059, 8.61, 8.448], [8.027, 9.745, 11.251], [5.366, 3.629, 8.262], [9.657, 6.929, 9.54], [2.837, 3.448, 8.821], [5.26, 7.568, 9.168], [8.251, 4.642, 5.98], [4.724, 4.643, 10.562], [7.669, 7.666, 13.406], [7.28, 4.406, 11.271], [6.03, 10.327, 8.385], [4.247, 4.987, 6.217], [6.109, 0.153, 9.957], [10.263, 1.562, 8.468], [2.648, 8.702, 9.951], [8.074, 7.434, 7.389], [4.642, 2.486, 5.963], [9.298, 1.867, 5.696], [9.106, 3.44, 5.258], [10.339, 9.109, 11.235], [2.879, 0.58, 5.87], [6.554, 10.297, 11.485], [0.474, 5.058, 12.301], [4.71, 0.629, 7.844], [7.489, 8.835, 5.275], [5.628, 6.369, 12.35], [4.408, 0.924, 6.254], [2.699, 10.231, 10.508], [3.08, 1.18, 11.161], [7.22, 0.104, 7.331], [6.126, 5.448, 11.036], [5.75, 8.758, 8.148], [9.016, 5.047, 7.37], [2.831, 7.26, 6.314], [1.788, 2.155, 10.919], [3.254, 1.048, 12.773], [1.318, 0.357, 6.25], [1.547, 7.996, 7.041], [1.535, 3.394, 9.891], [1.694, 7.589, 10.68], [1.238, 4.698, 10.838], [7.268, 7.373, 5.955], [4.265, 6.544, 6.637], [5.733, 9.129, 12.24], [5.257, 3.793, 6.649], [1.049, 0.831, 7.787], [6.13, 7.774, 13.146], [5.643, 7.14, 5.995], [7.098, 10.354, 5.72], [4.287, 2.045, 10.424], [4.162, 8.182, 10.187], [0.276, 7.023, 7.323], [9.443, 10.476, 11.011], [6.29, 5.986, 16.352], [0.182, 2.999, 9.095], [8.124, 0.929, 5.058], [0.055, 7.555, 10.774], [3.762, 4.805, 14.719], [0.409, 1.853, 22.512], [0.41, 7.108, 22.51], [5.662, 3.006, 22.933], [8.898, 4.294, 19.054], [5.473, 4.295, 15.66], [9.163, 8.257, 22.934], [9.16, 9.693, 21.406], [0.404, 4.134, 18.279], [6.102, 0.313, 14.874], [2.155, 8.255, 22.936], [7.409, 7.109, 22.515], [7.409, 0.603, 20.925], [3.909, 0.603, 20.923], [2.16, 4.442, 21.413], [5.66, 8.257, 22.942], [9.16, 5.815, 22.883], [0.711, 6.095, 17.578], [5.425, 1.742, 18.777], [0.395, 6.97, 15.15], [7.336, 8.709, 18.737], [0.394, 0.229, 18.775], [7.295, 2.417, 18.668], [0.074, 2.103, 18.256], [7.413, 3.33, 21.118], [3.91, 5.855, 20.928], [0.413, 5.846, 20.93], [7.046, 3.682, 17.169], [0.411, 3.32, 21.121], [3.909, 7.106, 22.514], [5.657, 0.565, 22.88], [2.159, 9.69, 21.405], [9.137, 8.902, 15.484], [0.41, 8.57, 21.112], [2.162, 5.813, 22.884], [5.661, 4.446, 21.409], [4.062, 9.55, 16.896], [3.961, 3.223, 18.807], [1.114, 3.934, 16.366], [5.659, 9.694, 21.41], [9.163, 4.444, 21.412], [7.172, 5.55, 18.255], [4.206, 3.802, 17.019], [9.908, 3.962, 12.695], [1.902, 5.622, 15.602], [5.687, 9.681, 19.351], [2.158, 3.002, 22.941], [6.095, 2.977, 14.258], [3.91, 3.328, 21.124], [3.312, 6.75, 16.594], [5.975, 7.161, 18.572], [10.223, 7.77, 16.893], [2.196, 9.839, 19.33], [9.159, 0.563, 22.878], [3.911, 8.577, 21.125], [0.409, 0.596, 20.926], [0.574, 9.487, 17.265], [5.781, 4.324, 19.314], [7.409, 5.856, 20.93], [7.959, 0.941, 17.567], [7.889, 10.411, 15.854], [9.16, 3.005, 22.938], [5.658, 5.815, 22.883], [2.883, 1.645, 18.164], [7.41, 1.859, 22.508], [5.062, 7.771, 16.458], [7.409, 8.577, 21.124], [2.158, 0.56, 22.877], [3.909, 1.855, 22.509], [3.974, 0.034, 18.615], [2.172, 4.196, 19.27], [1.56, 5.242, 13.482], [9.166, 9.669, 19.28], [5.179, 7.879, 14.48], [0.673, 2.012, 13.39], [9.471, 7.652, 13.892], [3.296, 6.625, 18.861], [3.408, 5.95, 12.471], [1.965, 1.9, 16.03], [8.561, 7.124, 18.006], [3.342, 2.945, 13.733], [8.448, 2.997, 11.932], [8.27, 1.4, 14.472], [3.762, 0.025, 14.792], [6.774, 9.016, 16.863]]}, "structure_after_r2SCAN": {"cell_angstrom": [10.5, 10.5, 28.0], "elements": "O O O O O O Si O O O O Si O Si O O O O O O Si Si O O O Si O O Si Si O O Si O O O Si Si O O O Si O Si O Si O O O O O Si Si Si O O Si Si O Si O Si O Si O O O Si O O O Si O Hf Hf O O Hf O Hf Hf O O Hf O O Hf O O O O O Hf Hf Hf O O O O O O Hf O Hf O O O Hf O Hf O Hf Hf Hf O O Hf O O O O O O Hf O O O O O O O O Hf O O O Hf Hf O O Hf Hf O O O O Ag Mg Ag Ag Ag O Ag Mg O Ag O", "tags": "0111001010010010101010111001010000101100101101000110011100100100110111011222112211222222211111112221222212221112211111212111122211211221212221111111111111111", "positions_angstrom": [[5.513, 0.102, 5.371], [9.62, 0.443, 9.421], [10.304, 6.571, 12.048], [6.394, 6.664, 9.867], [1.048, 9.253, 6.134], [4.401, 6.578, 8.259], [4.347, 3.412, 9.503], [0.268, 1.223, 5.33], [6.753, 1.142, 12.239], [9.171, 1.807, 7.316], [7.974, 6.078, 5.202], [6.921, 1.462, 13.847], [6.774, 4.021, 6.18], [9.333, 6.546, 7.943], [9.585, 1.261, 11.828], [2.059, 8.61, 8.448], [8.1, 9.643, 11.17], [5.366, 3.629, 8.262], [9.668, 6.914, 9.534], [2.837, 3.448, 8.821], [5.266, 7.569, 9.153], [8.251, 4.642, 5.98], [4.686, 4.646, 10.529], [7.694, 7.615, 13.326], [7.271, 4.35, 11.042], [6.03, 10.327, 8.385], [4.247, 4.987, 6.217], [6.154, 0.152, 9.937], [10.263, 1.562, 8.468], [2.664, 8.696, 9.941], [8.074, 7.434, 7.389], [4.642, 2.486, 5.963], [9.298, 1.867, 5.696], [9.106, 3.44, 5.258], [10.427, 9.103, 11.166], [2.879, 0.58, 5.87], [6.64, 10.224, 11.42], [0.436, 4.999, 12.197], [4.71, 0.629, 7.844], [7.489, 8.835, 5.275], [5.672, 6.295, 12.262], [4.408, 0.924, 6.254], [2.695, 10.233, 10.452], [3.119, 1.16, 11.127], [7.22, 0.104, 7.331], [6.124, 5.41, 10.928], [5.75, 8.758, 8.148], [9.016, 5.047, 7.37], [2.831, 7.26, 6.314], [1.844, 2.172, 10.95], [3.404, 0.949, 12.696], [1.318, 0.357, 6.25], [1.547, 7.996, 7.041], [1.55, 3.367, 9.886], [1.742, 7.548, 10.674], [1.207, 4.705, 10.75], [7.268, 7.373, 5.955], [4.265, 6.544, 6.637], [5.792, 9.073, 12.157], [5.257, 3.793, 6.649], [1.049, 0.831, 7.787], [6.159, 7.697, 13.031], [5.643, 7.14, 5.995], [7.098, 10.354, 5.72], [4.318, 2.02, 10.373], [4.177, 8.177, 10.186], [0.276, 7.023, 7.323], [9.488, 10.441, 10.955], [6.301, 5.777, 16.076], [0.18, 2.972, 9.122], [8.124, 0.929, 5.058], [0.096, 7.538, 10.742], [3.815, 4.734, 14.477], [0.464, 1.494, 22.169], [0.465, 6.748, 22.168], [5.717, 2.647, 22.591], [8.924, 3.975, 18.759], [5.526, 4.109, 15.338], [9.218, 7.898, 22.592], [9.216, 9.334, 21.064], [0.437, 3.883, 17.984], [6.184, 0.337, 14.751], [2.21, 7.896, 22.594], [7.464, 6.75, 22.173], [7.464, 0.244, 20.583], [3.964, 0.244, 20.581], [2.215, 4.083, 21.071], [5.715, 7.898, 22.6], [9.215, 5.456, 22.541], [0.775, 5.862, 17.333], [5.443, 1.464, 18.48], [0.459, 6.832, 14.977], [7.416, 8.443, 18.437], [0.534, 0.004, 18.441], [7.298, 2.228, 18.4], [0.155, 1.868, 17.897], [7.468, 2.97, 20.776], [3.965, 5.496, 20.586], [0.468, 5.487, 20.588], [7.099, 3.454, 16.857], [0.466, 2.961, 20.779], [3.964, 6.746, 22.172], [5.712, 0.206, 22.538], [2.214, 9.331, 21.062], [9.2, 8.716, 15.377], [0.465, 8.211, 20.769], [2.217, 5.454, 22.542], [5.716, 4.087, 21.067], [4.111, 9.366, 16.588], [3.991, 2.949, 18.433], [1.129, 3.709, 16.058], [5.714, 9.335, 21.068], [9.218, 4.085, 21.07], [7.222, 5.308, 17.945], [4.264, 3.323, 16.588], [9.799, 3.972, 12.562], [1.932, 5.447, 15.398], [5.725, 9.366, 19.024], [2.213, 2.643, 22.599], [6.443, 2.989, 13.966], [3.965, 2.969, 20.782], [3.345, 6.541, 16.422], [6.04, 6.898, 18.304], [10.33, 7.61, 16.729], [2.274, 9.473, 19.008], [9.214, 0.204, 22.536], [3.966, 8.218, 20.783], [0.464, 0.237, 20.584], [0.761, 9.335, 16.904], [5.824, 4.013, 18.97], [7.464, 5.497, 20.588], [8.018, 0.694, 17.404], [7.94, 10.22, 15.693], [9.215, 2.646, 22.596], [5.713, 5.456, 22.54], [2.837, 1.356, 18.01], [7.465, 1.5, 22.165], [5.084, 7.556, 16.268], [7.464, 8.218, 20.782], [2.213, 0.201, 22.535], [3.964, 1.496, 22.167], [4.033, -0.222, 18.346], [2.228, 3.928, 18.922], [1.564, 5.073, 13.341], [9.316, 9.301, 18.887], [5.156, 7.775, 14.312], [0.207, 2.078, 13.723], [9.499, 7.512, 13.785], [3.206, 6.476, 18.66], [3.36, 6.07, 12.315], [1.975, 1.626, 15.85], [8.611, 6.84, 17.708], [3.241, 2.861, 13.596], [8.401, 2.962, 11.721], [8.455, 1.228, 14.369], [3.816, -0.109, 14.617], [6.802, 8.794, 16.592]]}, "run_times": ["melt and quench of 2 cells with the learned potential PET-MAD, 64 runs (157 atoms): 2,581 to 6,597 s each on 4 vCPUs (AMD EPYC, Intel Xeon).", "r²SCAN relaxation, 125 runs (157 atoms): 120 to 1,118 s each on 16 vCPUs (AMD EPYC, Intel Xeon).", "HSE06 single point, 4 runs (157 atoms): 373 to 488 s each on 16 vCPUs (AMD EPYC)."]}